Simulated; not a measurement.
{"formula": "KAgSn2Br6", "space_group": "P1", "property": "relaxed structure and formation energy", "method": {"name": "r²SCAN+rVV10", "program": "dft"}, "notes": ["The values with spin–orbit coupling rest on a further run, with no atom moved. All the others leave it out.", "The hull is built from a list of measured and predicted phases of these elements, in the same method. Most of those were relaxed by a learned potential and then loosely by DFT, which in a few left the potential's cell as it was.", "In our tests the cohesive energies of 22 transition metals missed by 0.4 eV per atom on average, and a compound carries its elements' errors in proportion.", "A label such as Sn1 counts that element's sites, in the structure's order.", "The formation energy is relative to bcc K, fcc Ag, grey Sn and solid Br₂.", "Our list of phases has no other structure of this formula, so none was compared.", "r²SCAN+rVV10 puts Cu's and Ag's filled d levels too high, so such a compound's gap is typically 1 to 2 eV too narrow, and can close.", "With spin–orbit coupling a gap in r²SCAN+rVV10 is usually too narrow, so it needn't be nearer the real one than the gap without."], "caution": "Some of these results are doubtful; see the notes after them.", "structure": {"cell": {"a": 6.613, "b": 7.854, "c": 6.913, "alpha": 74.48, "beta": 70.36, "gamma": 71.61}, "sites": [["K", "1a", 0, 0, 0], ["Ag", "1a", 0.4326, 0.5016, 0.6067], ["Sn", "1a", 0.2368, 0.2973, 0.2546], ["Sn", "1a", 0.7521, 0.7703, 0.6563], ["Br", "1a", 0.01, 0.4252, 0.7564], ["Br", "1a", 0.1422, 0.8851, 0.5045], ["Br", "1a", 0.3685, 0.599, 0.9887], ["Br", "1a", 0.6092, 0.2123, 0.3832], ["Br", "1a", 0.4803, 0.1009, 0.951], ["Br", "1a", 0.7552, 0.6712, 0.3072]], "relaxed_in": "r²SCAN+rVV10", "before_relaxation": {"source": "a calculated one from the Alexandria database", "space_group": "P1", "cell": {"a": 7.505, "b": 7.796, "c": 8.084, "alpha": 63.46, "beta": 63.35, "gamma": 62.91}, "sites": [["K", "1a", 0, 0, 0], ["Ag", "1a", 0.4763, 0.4924, 0.5208], ["Sn", "1a", 0.303, 0.3013, 0.1168], ["Sn", "1a", 0.8067, 0.7865, 0.6017], ["Br", "1a", 0.07, 0.4379, 0.8066], ["Br", "1a", 0.2009, 0.8741, 0.3533], ["Br", "1a", 0.4174, 0.6522, 0.8547], ["Br", "1a", 0.5693, 0.2139, 0.3293], ["Br", "1a", 0.6245, 0.1079, 0.8417], ["Br", "1a", 0.853, 0.5906, 0.3549]]}}, "values": {"formation_energy_eV_per_atom": -0.95, "energy_above_hull_meV_per_atom": 52, "cohesive_energy_eV_per_atom": 2.94, "band_gap_eV": 2.76, "gap_is_direct": true, "least_direct_gap_eV": 2.76, "density_g_per_cm3": 4.54, "volume_Å3_per_atom": 31.56, "magnetic_order": "none", "formation_energy_with_spin_orbit_eV_per_atom": -0.942, "band_gap_with_spin_orbit_eV": 2.63, "least_direct_gap_with_spin_orbit_eV": 2.66, "dimensions_of_bonding": 3, "is_polar": true, "nearest_neighbours_Å": {"Sn–Br": 2.7, "Ag–Br": 2.8, "K–Br": 3.32}, "neighbours": {"K": "8 Br at 3.32 to 3.72 Å", "Ag": "6 Br at 2.80 to 3.40 Å", "Sn1": "4 Br (3 at 2.70 to 2.77 and 1 at 3.38 Å) [SnBr₃ trigonal pyramid; 2 more Br at 3.56 to 3.58 Å]", "Sn2": "6 Br (3 at 2.72 to 2.78 and 3 at 3.18 to 3.48 Å)", "Br1 and Br6": "1 Sn at 2.72 to 2.76 Å, 1 Ag at 2.82 to 2.83 Å (Sn–Br–Ag 80 to 99°) and 1 K at 3.32 to 3.35 Å", "Br2": "2 Sn at 2.78 and 3.38 Å, 1 Ag at 3.06 Å and 2 K at 3.52 and 3.72 Å", "Br3": "2 Sn at 2.77 and 3.18 Å, 1 Ag at 2.80 Å and 1 K at 3.32 Å", "Br4": "2 Sn at 2.72 and 3.48 Å, 1 Ag at 2.81 Å and 1 K at 3.39 Å", "Br5": "2 Sn at 2.70 and 3.40 Å, 2 K at 3.39 and 3.40 Å and 1 Ag at 3.40 Å"}, "shortest_distances_of_other_pairs_Å": {"Ag–Sn": 3.57}, "lowest_mixture_of_other_formulas": [{"formula": "KSn2Br5", "space_group": "I4/mcm", "share_of_atoms": 0.8, "formation_energy_eV_per_atom": -1.143, "structure_is_from": "the Materials Project"}, {"formula": "AgBr", "space_group": "Fm-3m", "share_of_atoms": 0.2, "formation_energy_eV_per_atom": -0.436, "structure_is_from": "the Materials Project"}], "energy_above_that_mixture_meV_per_atom": 52}, "notes_on_the_results": {"notes": ["DFT reaches this structure both by itself and after a learned potential has taken the relaxation's first steps. No distortion of lower symmetry was looked for, except any that an order of spins or orbitals brings, so the crystal may be unstable against one.", "The crystal's relaxation moved far from the starting structure.", "Through its 6 Br, Ag shares edges with 4 Sn, and corners with 2 Sn. Through its 4 Br, Sn1 shares an edge with 1 Ag, and corners with 2 Ag and 4 Sn (Sn–Br–Sn 116 to 167°). Through its 6 Br, Sn2 shares edges with 3 Ag, and corners with 4 Sn (Sn–Br–Sn 116 to 167°). That count leaves out K.", "No moments survive from a start with parallel spins.", "The band gap is direct, at the zone-boundary point k = (0.5, 0, 0.5). Here k is in the reciprocal axes of the conventional cell."], "on_the_method": {"known_error": "On compounds with a large volume per atom in our tests, it missed measured formation enthalpies by 0.06 eV per atom and volumes by 1.7% on average. Its competing phases and elements may have used any of our builds. Put on one zero, their energies agreed within 0.13 meV per atom in nine of ten, but about one magnetic run in fifty ended in another state."}}, "run_times": {"relaxation_and_ground_state": ["The learned potential PET-MAD, first guess at the structure, which DFT may not use (10 atoms): 14 s on 4 vCPUs (AMD EPYC).", "r²SCAN+rVV10 single point, 2 runs (10 atoms): 9 s (36 k-points, spin-polarised) and 15 s (144 k-points) on 16 vCPUs (Intel Xeon).", "r²SCAN+rVV10 single point, 2 runs (10 atoms, 3×3×3 k-mesh): 15 s and 30 s (spin-polarised) on 4 vCPUs (Intel Xeon).", "r²SCAN+rVV10 relaxation, 4 runs (10 atoms): from 8 s (3×3×3 k-mesh, 2 steps) to 34 s (36 k-points, 14 steps) on 16 vCPUs (Intel Xeon), summing to 71 s.", "r²SCAN+rVV10 single point with band energies, 2 runs (10 atoms, 36 k-points): 11 s (bands at 32 k-points) and 26 s (bands at 154 k-points) on 16 vCPUs (Intel Xeon).", "r²SCAN+rVV10+SOC single point with band energies, 2 runs (10 atoms, 3×3×3 k-mesh): 16 s (bands at 14 k-points) and 22 s (with a search for the band edges over many further k-points) on 16 vCPUs (Intel Xeon).", "Together these used 49 vCPU-minutes."]}}